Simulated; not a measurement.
{"formula": "Bi6TiV2O16", "space_group": "C2", "property": "piezoelectric response", "method": {"name": "r²SCAN, from the Berry phases and stresses of strained cells, the Born charges and the vibrations at Γ, at 0 K", "program": "dft", "known_error": "In our tests of r²SCAN on three crystals like wurtzite, d₃₃ was 2 to 20% from the measured one, and a soft crystal's coefficients, or those whose electrons' and atoms' parts largely cancel, can be much further off."}, "notes": ["The coefficients are the independent ones of one domain, in Voigt's notation, with x along a and y in the plane of a and b. e is for a held strain, and d for a free crystal. Both change sign in the inverted crystal.", "The values leave out spin–orbit coupling."], "caution": "Some of these results are doubtful; see the notes after them.", "values": {"largest_longitudinal_e_C_per_m2": 2.26, "largest_longitudinal_d_pC_per_N": 25.1, "largest_shear_d_pC_per_N": null, "size_of_hydrostatic_d_pC_per_N": 27.3, "largest_longitudinal_g_mV_m_per_N": 69.2, "largest_thickness_coupling_k2_percent": 11.4, "largest_shear_thickness_coupling_k2_percent": 11.1, "largest_clamped_film_e31f_C_per_m2": 1.1, "largest_harvesting_figure_GPa": 3.0, "e_C_per_m2": {"e14": 0.12, "e16": -0.04, "e21": 1.4, "e22": 2.24, "e23": 1.08, "e25": -0.19, "e34": 1.15, "e36": -0.66}, "d_pC_per_N": null, "elastic_constants_GPa": {"C11": 83.7, "C12": 24.5, "C13": 47.3, "C22": 132, "C23": 29.0, "C33": 135, "C44": 35.6, "C55": 40.8, "C66": 14.1, "C15": -12.5, "C25": -3.3, "C35": -7.7, "C46": 4.5}}, "structure": {"cell": {"a": 15.642, "b": 5.554, "c": 11.473, "beta": 133.17}, "sites": [["Bi", "4c", 0.0059, 0, 0.3481], ["Bi", "4c", 0.164, 0.4983, 0.6794], ["Bi", "4c", 0.1757, 0.5588, 0.0157], ["Ti", "2a", 0, 0.966, 0], ["V", "4c", 0.1341, 0.4544, 0.2794], ["O", "2b", 0, 0.2461, 0.5], ["O", "2b", 0, 0.7611, 0.5], ["O", "4c", 0.0443, 0.6943, 0.1606], ["O", "4c", 0.0575, 0.1956, 0.1632], ["O", "4c", 0.1468, 0.4368, 0.4359], ["O", "4c", 0.1468, 0.7355, 0.8224], ["O", "4c", 0.1473, 0.915, 0.0664], ["O", "4c", 0.1499, 0.2307, 0.8182], ["O", "4c", 0.263, 0.4749, 0.3267]], "relaxed_in": "r²SCAN", "starting_structure": "a guess, made by putting other elements into another crystal's structure, and relaxing or resizing it with learned potentials"}, "ground_state": {"method": "r²SCAN", "program": "dft", "energy_above_hull_meV_per_atom": 0, "magnetic_order": "none"}, "notes_on_the_results": {"notes": ["Strain coefficients, for a free crystal, as calculated but too unsure to count: d₁₄ = 4.0, d₁₆ = −4.4, d₂₁ = 12.1, d₂₂ = 14.6, d₂₃ = 0.6, d₂₅ = 0.4, d₃₄ = 39.8 and d₃₆ = −59.3 pC/N.", "The longitudinal e is largest in size along (x, y, z) = (−0.10, 0.94, 0.33), at +2.26 C/m². Of that, −0.12 comes from the electrons with the atoms held, and +2.38 from the atoms' shifts.", "A plate's most nearly longitudinal thickness vibration has a coupling k² of up to 11.4%, with the plate's normal along (x, y, z) = (−0.35, 0.85, 0.39). Along it, the static permittivity with the cell held is 35.0, and the stiffness against stretching is 109 GPa. A shear thickness vibration's k² is up to 11.1%, with the normal along (x, y, z) = (−0.58, 0.00, 0.81). Its motion is along (x, y, z) = (0.00, 1.00, 0.00), with an e of 1.00 C/m² in size and a stiffness at zero field of 24.0 GPa. The static permittivity along that normal is 37.5.", "In a film that its substrate holds in the plane, the transverse coefficient e₃₁,f, which is the charge on its faces for a stretch in the plane, is up to 1.10 C/m² in size, with the film's normal along (x, y, z) = (0.60, 0.60, 0.53). With that normal, e₃₁,f is +1.10 C/m² for a stretch along (x, y, z) = (0.79, −0.56, −0.26), against −0.18 for one across that. Of the +1.10, +0.14 comes from the electrons with the atoms held, and +0.96 from the atoms' shifts, to which the vibration at 75 cm⁻¹ (55% Bi, 28% O and 13% V, by kinetic energy) gives +0.57. The harvesting figure e₃₁,f²/ε is up to 3.0 GPa, with the normal along b, where e₃₁,f is 1.02 C/m² in size and the film's relative permittivity is 39.7.", "The strain coefficients d are too unsure to count one by one, since together they would change by more than a quarter with C₁₁, C₂₂, … C₆₆ each 1 GPa stiffer and the vibrations stiffer by their likely error. Most of that change comes from the vibrations, the lowest of which is at 33 cm⁻¹. So stiffened, the largest shear coefficient would be 42.4 pC/N. The largest longitudinal d is less sensitive, and is 25.1 pC/N in size, with the field along (x, y, z) = (−0.37, 0.67, 0.64). A plate's largest voltage coefficient g is less sensitive, and is 69.2 mV m/N in size, with the field along (x, y, z) = (−0.56, 0.65, 0.52). The hydrostatic coefficient, which is the polarisation that an equal pressure on all sides gives, is less sensitive, and is 27.3 pC/N in size. The least principal strain coefficient for a field along the polar axis is too unsure to count as a result, since a small error in the forces would change it by more than a quarter.", "Those oversensitive figures came out as follows: the largest shear coefficient 67.0 pC/N and the least principal strain coefficient 0.6 pC/N.", "The remaining notes are on the crystal's structure and ground state.", "Without spin–orbit coupling, a wide gap in r²SCAN of an oxide of Bi is typically within about 10% of the measured edge of absorption."]}, "run_times": {"this_property": ["r²SCAN DFPT Γ-point phonons, permittivity and Born charges with their ground state (25 atoms, 45 k-points, further k-points of its own for the field's response): 2.5 min on 16 vCPUs (Intel Xeon).", "r²SCAN DFPT Γ-point phonons with their ground state (25 atoms, 160 k-points): 8.2 min on 16 vCPUs (Intel Xeon).", "r²SCAN single point with Berry-phase polarisation, 9 runs (25 atoms, 5×5×5 k-mesh): 16 to 69 s each on 16 vCPUs, summing to 6.8 min.", "Together these used 4.7 vCPU-hours."]}}